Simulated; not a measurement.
{"property": "binding of a point defect to a dislocation", "host": "GaAs", "host_structure": "zinc-blende", "dislocation": "perfect 60° dislocation", "burgers_vector": "1/2⟨110⟩, 4.01 Å long", "line": "⟨110⟩", "glide_plane": "{111}", "core": "As core", "form": "glide set, with a 5/7 ring and a single period (rings as seen along the line)", "defect": "Ga in place of As", "series": ["Substitutes for As, and its vacancy, at the perfect 60° dislocation (As core) in GaAs, by defect", "Ga in place of As at the dislocations of GaAs, by dislocation"], "definition": "The defect's energy in the perfect crystal less that at its best place found at the core, each over the same cell without it, so that a positive value means attraction. The defect is defined by the atoms added and removed, and may take any shape. The main value has the Fermi level at the middle of each method's own gap, and on each side the charge that HSE06 makes stable there, among those found. The cores' own bands keep their filling.", "cell": "A periodic cell of 576 atoms, 16.0 Å long along the line, has two straight dislocations of opposite sign. Each lies 20 Å from the nearest other, and the cell was strained to cancel its mean stress, except along the line. They were begun undissociated, and the cell is too small for widely split partials. The two cores are chemically unlike, and can carry opposite charges, which shifts each one's electrostatic potential. One dislocation takes the defect.", "method": "Plane-wave PAW DFT in our DFT code, at 0 K, with no vibrations or spin–orbit coupling. Every run has a cutoff of 330 eV (the middle of its fade, and below the program's default for many elements), with our DFT code's larger frozen core for As, and Gaussian smearing of 0.01 eV. r²SCAN relaxed the structures, at its own lattice. The values in HSE06 and a dielectric-dependent r²SCAN hybrid (8.6% exact exchange, which is 1/ε∞ in r²SCAN) are single points on those. Each supercell's energy follows our DFT code's search for lower electronic states, magnetic ones included. The reference is a perfect supercell of 576 atoms with the same length along the line. Forces are under 0.02 eV/Å, at the k-point (¼, ¼, ¼). Charged cells have Kumagai and Oba's correction, with r²SCAN's static permittivity (a mean of 13.7), and the two cells are aligned by the potential at the atoms farthest from the cores. A charge counts only where our own test finds its carriers bound to the defect, and not spread through the cell or along a core. A carrier that only a hybrid's own relaxation would trap is missed.", "search": "At the core the learned potential PET-MAD made 57 relaxations, from unlike sites and from random leaps. At each charge of the main search another learned potential relaxed 37 starts. DFT relaxed 31 structures: the lowest of those and some sites picked for their strain or bonding, and at other charges its own lowest and some with a bond opened. The perfect crystal was searched likewise, with 15 in DFT.", "known_errors": "This kind of calculation missed its small check against measurements. In Si, r²SCAN binds neutral O 44% and neutral B 90% more strongly than measured, and neutral Au 53% more weakly, though measurements average over sites. A weaker check of sites, mostly against images of nitride alloys, passed with 9 of 10: in eight cases in GaN, AlN and diamond (four from one experiment) r²SCAN puts the solute on the observed side of the core, as its size alone would, and in GaN it picks the dislocation that gathers more Al, but not the one that gathers more Mg. Binding energies in other hosts, and the charge levels, are unchecked. In 15 repeats, a cell with 1.8 times the atoms changed r²SCAN's binding by 0.025 eV (3%) on average, and by up to 0.08 eV (20%) for a charged dopant in GaAs. In 5, a longer line changed it by 0.016 eV (1%) on average. In 29 random cases, two searches from different seeds, one twice as wide and neither with exchanges of atoms, gave main values within 0.05 eV in 25. For a vacancy and an interstitial in SiC they differed by 0.6 and 0.7 eV (19 and 66%). In 6 cases the energy at some charge differed by over 0.1 eV, so the other charges and the levels are less sure. On 67 bindings in 14 semiconductors, r²SCAN in VASP differed by 0.024 eV (2%) on average, and at most by 0.18 eV (43%), for Cu in InP. That leaves out five in which VASP ended in another spin state, and those in which it gave no value. In 58 tests of r²SCAN, PBEsol and RPBE on small cells, these settings gave forces within 0.5% of those at 600 eV with the default cores.", "charge": {"at_the_core": 0, "in_the_perfect_crystal": -1}, "binding_energy_eV": {"r²SCAN": 1.96, "HSE06": 2.13, "dielectric-dependent r²SCAN hybrid": 2.06}, "agreement": "All find attraction. They span 0.17 eV, or 8% of their mean size.", "by_charge": {"+2": {"r²SCAN at the core": "2 As + 1 Ga at 2.37–2.48 Å, 0.0 μB", "r²SCAN in the perfect crystal": "4 Ga at 2.40–2.53 Å, 0.0 μB, and metastable, as freeing carriers to a band gains 0.10 eV"}, "+1": {"r²SCAN at the core": "2 As + 2 Ga at 2.38–2.64 Å, 1.0 μB", "r²SCAN in the perfect crystal": "4 Ga at 2.42–2.57 Å, 1.0 μB", "binding_eV": {"r²SCAN": 2.62, "HSE06": 3.01}}, "0": {"r²SCAN at the core": "2 Ga + 2 As at 2.37–2.70 Å, 0.0 μB", "r²SCAN in the perfect crystal": "4 Ga at 2.40–2.49 Å, 0.0 μB", "binding_eV": {"r²SCAN": 2.23, "HSE06": 2.48}}, "−1": {"r²SCAN at the core": "3 Ga + 2 As at 2.42–2.73 Å, 1.0 μB, and metastable, as freeing carriers to a band gains 0.40 eV", "r²SCAN in the perfect crystal": "4 Ga at 2.38–2.52 Å, 1.0 μB"}, "−2": {"r²SCAN at the core": "4 Ga at 2.40–2.48 Å, 0.0 μB, but not stable while the clean core is neutral, so the core itself may hold these carriers", "r²SCAN in the perfect crystal": "4 Ga at 2.36 Å, 0.0 μB"}}, "charge_levels": {"about": "Transitions between the charges that count, in eV above the perfect crystal's valence edge, so with no shallow, hydrogen-like ones. HSE06 has only the charges that r²SCAN makes stable in or near its gap, at the core or in the crystal. The core's are given only within the window in which the clean core stays neutral, as judged by the clean array's bands and by opening or forming a bond to trap two carriers, with like trials of one. Here it's narrowed by a deeper trap, which separate runs found by relaxing a guest's charged form without the guest.", "r²SCAN": {"crystal's_gap": 0.96, "in_the_perfect_crystal": {"+1/0": 0.05, "0/−1": 0.21, "−1/−2": 0.52}, "window": [0.16, 0.72], "at_the_core": {"+2/+1": 0.21, "+1/0": 0.44}, "binding_eV_with_the_Fermi_level_at_the_window's_ends": [2.56, 1.52]}, "HSE06": {"crystal's_gap": 1.36, "in_the_perfect_crystal": {"+1/0": 0.13, "0/−1": 0.33, "−1/−2": 0.73}, "window": [0.39, 1.08], "at_the_core": {"+2/+1": 0.51, "+1/0": 0.67}, "binding_eV_with_the_Fermi_level_at_the_window's_ends": [2.82, 1.38]}}, "by_place": {"about": "r²SCAN's binding at each unlike place that it relaxed, with the charge 0 there and in the perfect crystal.", "columns": ["x from the core's middle (Å)", "y", "the clean site's volume (% over the crystal's)", "nearest atoms", "binding (eV)"], "rows": [[0.6, -0.5, 8.7, "2 Ga + 2 As at 2.37–2.70 Å", 2.23], [0.7, -0.6, 8.7, "2 Ga + 2 As at 2.36–2.64 Å", 2.11], [-1.0, -0.6, -3.2, "3 Ga + 2 As at 2.42–2.90 Å", 1.77], [-1.1, -3.7, -7.4, "4 Ga at 2.35–2.52 Å", 0.77], [-1.6, 3.1, 9.4, "4 Ga at 2.42–2.63 Å", 0.75], [-2.5, 2.9, 9.4, "3 Ga at 2.37–2.39 Å", 0.37], [10.0, 9.8, 0.2, "4 Ga at 2.38–2.47 Å", 0.15, "between the dislocations"]]}, "structures_in_r²SCAN": {"about": "Of the main states. Atoms are given in Å from the guest, with z along the line, and at the core y normal to {111}. The crystal's nearest neighbours are 2.45 Å apart. A Löwdin charge depends on its basis, and suits only a comparison of the two places.", "clean_core": {"period_ang": 4.01, "in_8.02_ang_of_line": {"rings_of_3_4_5_or_7_atoms": {"5": 2, "7": 6}, "atoms_without_their_four_usual_neighbours": {"As bonded to 1 As and 2 Ga": 2, "As bonded to 1 As and 3 Ga": 2}}, "shortest_and_longest_bonds_ang": {"Ga–As": [2.38, 2.63], "As–As": [2.46, 2.46]}, "least_and_greatest_bond_angle_deg": [83, 137]}, "at_the_core": {"ang_from_the_core's_middle": 0.8, "side": "the extra half-plane's (compressed)", "clean_site's_Voronoi_volume_percent_over_the_crystal's": 8.7, "clean_site's_neighbours": {"As": 1, "Ga": 2}, "electron's_potential_energy_at_the_clean_site_over_the_far_atoms'_eV": 0.31, "nearest_atoms": "2 Ga + 2 As at 2.37–2.70 Å", "ang_off_its_site": 1.28, "host_atoms_that_moved_over_0.3_bonds": 0, "Lowdin_charge_e": -0.05, "moment_added_to_the_cell_muB": 0.0, "atoms": ["Ga 0.00 0.00 0.00", "Ga 1.98 1.23 0.42", "As -2.37 0.13 -0.06", "Ga 0.45 -2.14 1.12", "As 0.07 0.00 -2.69", "Ga -2.78 -2.27 -0.33", "As 3.33 0.33 -1.44", "As 1.65 -3.16 -0.77", "Ga 0.53 -2.38 -2.75", "Ga -3.03 1.21 1.98", "As -1.70 -3.16 1.60", "Ga -3.19 1.17 -2.05", "As 1.54 3.67 0.23", "As 3.26 0.32 2.45", "Ga 2.07 1.09 -3.53", "As -1.70 -3.18 -2.36"]}, "in_the_perfect_crystal": {"nearest_atoms": "4 Ga at 2.38–2.52 Å", "ang_off_its_site": 0.07, "host_atoms_that_moved_over_0.3_bonds": 0, "Lowdin_charge_e": -0.25, "moment_added_to_the_cell_muB": 1.0, "guest's_Hirshfeld_moment_muB": 0.2, "charge_correction_eV": 0.05, "atoms": ["Ga 0.00 0.00 0.00", "Ga -1.19 0.84 1.88", "Ga 2.22 0.85 -0.11", "Ga -0.08 -2.38 -0.13", "Ga -1.19 0.81 -2.07", "As 1.10 -3.25 1.90", "As 3.44 0.04 1.91", "As -0.06 0.03 3.94", "As -1.18 3.28 -2.04", "As -1.20 3.30 1.99", "As -3.52 0.03 1.99", "As 3.48 0.03 -2.06", "As 2.32 3.31 -0.05", "As 1.13 -3.30 -2.07", "As -2.36 -3.30 -0.06", "As -3.51 0.00 -2.04", "As -0.01 0.00 -4.06"]}}, "run_times": ["r²SCAN relaxation of the host alone in the dipole's cell, with a search for lower electronic states, in our DFT code (576 atoms): 45 s on one H200.", "a search of a defect's sites and shapes, with the learned potential PET-MAD, 2 runs (576 atoms): 253 to 379 s each on 16 vCPUs (AMD EPYC, Intel Xeon).", "r²SCAN relaxation of the defect in the dipole's cell, with a search for lower electronic states, in our DFT code, 31 runs (576 atoms): 50 to 225 s each on one H100.", "relaxations with a learned potential, and not DFT, 10 runs (576 atoms): 4 to 11 s each on one shared H100.", "HSE06 single point of the defect in the dipole's cell, with a search for lower electronic states, in our DFT code, 4 runs (576 atoms): 101 to 114 s each on one H100.", "HSE06 single point of the host alone in the dipole's cell, with a search for lower electronic states, in our DFT code (576 atoms): 92 s on one H200.", "r²SCAN relaxation of carriers that the clean core traps, in the dipole's cell, with a search for lower electronic states, in our DFT code (576 atoms): 54 s on one H200.", "r²SCAN relaxation of carriers that the clean core traps, in the dipole's cell, with a search for lower electronic states, in our DFT code, 7 runs (576 atoms): 51 to 119 s each on one H100.", "dielectric-dependent r²SCAN hybrid single point of the defect in the dipole's cell, with a search for lower electronic states, in our DFT code (576 atoms): 127 s on one H100.", "dielectric-dependent r²SCAN hybrid single point of the host alone in the dipole's cell, with a search for lower electronic states, in our DFT code (576 atoms): 111 s on one H200.", "r²SCAN relaxation of the host alone in the perfect supercell, with a search for lower electronic states, in our DFT code (576 atoms): 41 s on one H100.", "r²SCAN relaxation of the defect in the perfect supercell, with a search for lower electronic states, in our DFT code, 9 runs (576 atoms): 51 to 236 s each on one H200.", "r²SCAN relaxation of the defect in the perfect supercell, with a search for lower electronic states, in our DFT code, 6 runs (576 atoms): 48 to 174 s each on one H100.", "HSE06 single point of the defect in the perfect supercell, with a search for lower electronic states, in our DFT code, 4 runs (576 atoms): 88 to 1,352 s each on one H200.", "HSE06 single point of the host alone in the perfect supercell, with a search for lower electronic states, in our DFT code (576 atoms): 87 s on one H200.", "HSE06 single point of the defect in the perfect supercell, with a search for lower electronic states, in our DFT code (576 atoms): 174 s on one H100.", "dielectric-dependent r²SCAN hybrid single point of the defect in the perfect supercell, with a search for lower electronic states, in our DFT code (576 atoms): 130 s on one H200.", "dielectric-dependent r²SCAN hybrid single point of the host alone in the perfect supercell, with a search for lower electronic states, in our DFT code (576 atoms): 114 s on one H200."]}